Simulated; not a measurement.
{"formula": "Mg2CdZnSe4", "space_group": "I-42m", "property": "point defect", "of": {"defect": "Zn vacancy"}, "method": {"name": "r²SCAN+rVV10 supercell at one k-point, searched from several starting structures in PBEsol, corrected for its size, and set against HSE06's band edges", "program": "VASP 6.6.1, with our DFT code for the band edges and the permittivity, and pydefect 0.10.1 for the correction", "known_error": "This sort of defect wasn't checked systematically, but donors' levels deeper than 0.1 eV were 0.4 eV from measured ones on average, and anion vacancies' 0.6 eV, and localised holes were up to 0.8 eV too deep; formation energies were 0.5 eV off for Schottky and Frenkel pairs, nearly all in halides, and a like calculation of neutral oxygen vacancies was 0.8 eV off."}, "notes": ["Charges from +4 to −2 were calculated, in a supercell of 48 atoms whose images lie 11.0 Å apart. There, at one mean-value k-point, away from Γ, VASP relaxed 41 defect structures with PBEsol, and then, with r²SCAN+rVV10, the best at each charge that the defect held. A relaxation stops, often at its first step in the second functional, once it is predicted to gain under 4 meV more in the first or 8 meV in the second, and that gain is counted. One that runs out of steps may have up to 50 meV left. The size correction (after Kumagai and Oba) uses a static permittivity of 7.9 to 8.1 by axis.", "The remaining notes are on the crystal's structure and ground state.", "The gap in r²SCAN+rVV10 is typically 20 to 30% too narrow, by our tests."], "caution": "Some of these results are doubtful; see the notes after them.", "values": {"host_band_gap_eV": 2.71, "stable_charges": [2, -1, -2], "further_charges_may_be_stable": true, "transition_levels": [{"charges": "+2/-1", "above_valence_band_eV": null, "below_conduction_band_eV": null}, {"charges": "-1/-2", "above_valence_band_eV": 1.55, "below_conduction_band_eV": 1.16, "kind": "hole localised at the defect"}], "formation_energy_with_fermi_level_at_valence_band_top_eV": {"+3": 1.67, "+2": 1.45, "0": 2.61, "-1": 3.13, "-2": 4.69}, "formation_energy_with_fermi_level_in_mid_gap_eV": 1.78, "growth_for_these_energies": {"favours_the_defect": "most", "chemical_potentials_from_elements_at_0_K_eV": {"Zn": -1.59}, "in_equilibrium_with": ["the phases into which the crystal would decompose, in its place", "solid MgSe from the Materials Project", "solid ZnSe from the Materials Project", "solid MgSe₂ from the Materials Project"]}, "opposite_growth": {"chemical_potentials_from_elements_at_0_K_eV": {"Zn": -0.2}, "in_equilibrium_with": ["the phases into which the crystal would decompose, in its place", "elemental Cd", "solid CdSe from the Materials Project", "solid ZnSe from the Materials Project"], "adds_to_formation_energy_eV": 1.39}, "unpaired_electrons": {"+2": 0, "-1": 1, "-2": 0}, "capture_of_a_carrier": {"charge_before": -1, "captures": "electron", "zero_phonon_line_eV": 1.16, "relaxation_energy_eV": 0.48, "mean_phonon_energy_meV": 24, "huang_rhys_factor": 19.8, "classical_barrier_to_nonradiative_capture_eV": 0.24, "emission_peak_if_radiative_eV": 0.68, "emission_width_at_300_K_eV": 0.38}}, "structure": {"cell": {"a": 5.918, "c": 11.706}, "sites": [["Mg", "4d", 0, 0.5, 0.25], ["Cd", "2a", 0, 0, 0], ["Zn", "2b", 0, 0, 0.5], ["Se", "8i", 0.2359, 0.2359, 0.3755]], "relaxed_in": "r²SCAN+rVV10", "starting_structure": "a calculated one from the Alexandria database"}, "ground_state": {"method": "r²SCAN+rVV10", "program": "our DFT code", "energy_above_hull_meV_per_atom": 20, "magnetic_order": "none"}, "notes_on_the_results": {"notes": ["Aligned by the mean electrostatic potential, HSE06's valence-band top lies 0.32 eV below r²SCAN+rVV10's, and its conduction-band bottom 0.17 eV above r²SCAN+rVV10's, whose gap is 2.22 eV with the supercell's settings. Unless it is said below, a deep level stays put while those edges move, so its depth changes by that edge's shift.", "The level (+2/−1) isn't settled, since if the localised hole comes out too deep, it comes out too near the valence band. The crossing (+2/−2) doesn't depend on that, and lies 0.81 eV above the valence-band top. At the level (−1/−2) the hole is localised on a single Se (one with 1 Cd and 2 Mg neighbours). Its energy is taken from the orbital that it empties, in the distorted cell with that orbital filled, since r²SCAN would spread it out, and moves with the valence-band top from r²SCAN to HSE06.", "At a charge of −2, its 4 nearest Se (at first 2.45 Å away) move about 0.1 Å inwards. At a charge of +2, one Se atom nearby moves 3.1 Å, into the empty site, and then has 3 Se at 2.53 to 2.59 Å. At a charge of −1 the defect has the localised hole. 71% of its orbital is on one Se. The Se's 2 bonds to Mg, of 2.49 Å, lengthen by 0.09 Å, and its bond to Cd, of 2.57 Å, lengthens by 0.10 Å. The Se moves 0.35 Å relative to those neighbours.", "At a charge of 0 it or the atoms near it can rearrange, but the best such structure that was found misses being stable by 0.03 eV where it comes nearest: its 4 nearest Se (at first 2.45 Å away) move by up to 0.5 Å inwards, and two Se have formed a bond of 2.42 Å.", "These energies put the crystal 20 meV per atom above its competing phases of other formulas, which is within the functional's error, so it is taken as level with them, which narrows the chemical potentials' range or fixes them.", "At a charge of −1 the defect can capture an electron from the conduction-band bottom, which frees 1.16 eV. The atoms then move, by 4.9 amu^½ Å in mass-weighted distance, and give 0.48 eV to phonons, so the emission peaks at 0.68 eV. Of that relaxation, 0.13 eV is the correction for the cell's size, mostly for the ions' polarisation beyond it. The motion and its forces are only those within the cell. By the forces that set off that motion, the phonons' mean energy is 24 meV, and so the Huang–Rhys factor is 20. That makes the band 0.25 eV wide at half its height in the cold, and 0.38 eV at 300 K. The two states' parabolas cross 0.24 eV up, which is the classical barrier to capture without light. Any error in HSE06's gap passes into these energies. Stiff modes rule the phonons' mean energy, so the Huang–Rhys factor is a lower bound. In our tests in GaN, this method's emission peaks were 0.15 to 0.9 eV too low.", "At a charge of 0 at least one starting structure didn't settle, or rearranged the whole cell, and is left out. At a charge of 0 or above, the vacancy's holes can bond the anions around it in many ways. So further starting structures brought those anions together, or moved one towards the empty site. The most promising new structures, if any, were also relaxed in r²SCAN+rVV10, and count where it finds them clearly lower. A still lower one isn't ruled out.", "These numbers aren't settled, and are only for information. Counted from the valence-band top, the runs put the level (+2/−1) at 0.56 eV.", "With the Fermi level less than 0.37 eV below the conduction-band bottom its energy is below zero, so it would form until it had pushed the Fermi level back.", "The size correction reaches 1.6 eV, so the energy at a charge of +3 is less sure. At a charge of +2 it has in effect become Se on Zn's site beside a vacancy of Se. No barrier to that change was calculated, so a plain vacancy may persist, with other levels. Only the nearest neighbours are listed, so longer bonds may be left out. HSE06 often makes so wide a gap too narrow, by a few tenths of an eV or, in the widest, by over 2 eV, so levels may lie further from one edge or both than is given, and one just inside the true gap may be missed. The edges' error also passes into the formation energies of charged states, and of those with a shallow or localised carrier."]}, "run_times": {"this_property": ["Our DFT code, r²SCAN single point, 2 runs (8 atoms): 6 s (75 k-points) and 11 s (200 k-points) on 4 vCPUs.", "Our DFT code, r²SCAN single point with band energies, 3 runs (8 atoms): from 5 s (75 k-points, bands at 3 k-points) to 17 s (75 k-points, bands at 49 k-points) on 4 vCPUs, summing to 30 s.", "Our DFT code, HSE06 single point (8 atoms, 75 k-points): 55 s on 16 vCPUs (AMD EPYC).", "Our DFT code, r²SCAN DFPT Γ-point phonons, permittivity and Born charges with their ground state (8 atoms, 75 k-points, further k-points of its own for the field's response): 23 s on 16 vCPUs (AMD EPYC).", "pydefect, finite-size charge corrections, 44 runs: 2 to 4 s each on 4 vCPUs (AMD EPYC), summing to 1.9 min.", "Its runs, timed or not, include those on the perfect crystal, and any on an element, but not those behind its hull of competing phases."]}}